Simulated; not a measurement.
{"formula": "BiPO4", "space_group": "P2_1/m", "property": "band gap under pressure", "method": {"name": "r²SCAN, from cells of slightly less and more volume with the shape and atoms relaxed, at 0 K", "program": "dft", "known_error": "In our tests of r²SCAN on nine mostly stiff crystals without moments, the gap's dE/d ln V was on average 1.0 eV from the measured one and its dE/dP 7 meV per GPa, though a soft crystal's error per GPa can be many times that."}, "notes": ["The slopes leave out spin–orbit coupling, which can change them.", "The remaining notes are on the crystal's structure and ground state.", "With spin–orbit coupling a gap in r²SCAN is usually too narrow, so it needn't be nearer the real one than the gap without."], "caution": "Some of these results are doubtful; see the notes after them.", "structure": {"cell": {"a": 4.729, "b": 7.105, "c": 4.883, "beta": 96.7}, "sites": [["Bi", "2e", 0.1627, 0.25, 0.1398], ["P", "2e", 0.6933, 0.25, 0.6259], ["O", "2e", 0.3675, 0.25, 0.605], ["O", "2e", 0.7639, 0.25, 0.324], ["O", "4f", 0.1741, 0.5801, 0.2094]], "relaxed_in": "r²SCAN", "starting_structure": "a calculated one from the Materials Project"}, "values": {"gap_slope_with_pressure_meV_per_GPa": null, "gap_slope_with_log_volume_eV": null, "least_direct_gap_slope_with_log_volume_eV": 1.56, "hydrostatic_bulk_modulus_GPa": 55.3}, "measured": ["Measured on BiPO4 (monazite-type monoclinic (phase II), P21/c): bulk modulus 101 GPa (300 K, high-pressure powder XRD).", "Measured on BiPO4 (P21/c): bulk modulus 117 GPa (high-pressure powder X-ray diffraction)."], "ground_state": {"method": "r²SCAN", "program": "dft", "energy_above_hull_meV_per_atom": 0, "band_gap_eV": 4.54, "band_gap_with_spin_orbit_eV": 3.89, "magnetic_order": "none"}, "notes_on_the_results": {"notes": ["With 2% less and more volume (steps of 0.02 in ln V), and the shape and atoms relaxed, the pressure changes by +1.23 and −0.98 GPa, which is a bulk modulus of 55.3 GPa. Each 1% of volume changes a by 0.45%, b by 0.15% and c by 0.43%, and the angles too.", "The r²SCAN gap changes by −34 meV when squeezed and by +2 meV when stretched. Those make no single slope. The squeezed side alone gives a dE/d ln V of 1.71 eV and the stretched side 0.09, and neither counts as a result.", "The least direct gap changes by −31 meV when squeezed and by +31 meV when stretched, so its dE/d ln V is 1.56 eV and its dE/dP is −28.1 meV per GPa.", "The remaining notes are on the crystal's structure and ground state.", "The crystal's relaxation moved far from the starting structure.", "Without spin–orbit coupling, a wide gap in r²SCAN of an oxide of Bi is typically within about 10% of the measured edge of absorption."]}, "run_times": {"this_property": ["r²SCAN relaxation in a fixed cell, 9 runs (12 atoms, 240 k-points): from 7 s (1 step) to 22 s (6 steps) on 16 vCPUs (AMD EPYC), summing to 2.2 min.", "r²SCAN single point with band energies, 3 runs (12 atoms, 60 k-points): from 10 s (bands at 64 k-points) to 12 s (bands at 65 k-points) on 4 vCPUs (AMD EPYC), summing to 32 s.", "Together these used 37 vCPU-minutes."]}}